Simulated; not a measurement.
{"formula": "AlSbO4", "space_group": "I4_1md", "property": "lattice thermal conductivity", "of": {"temperature_K": 300}, "method": {"name": "the phonons' Boltzmann equation with three-phonon, four-phonon and isotope scattering, and wave-like tunnelling between branches, on forces from r²SCAN", "program": "The DFT code, phono3py 4.13 and FourPhonon 1.3, with our own scripts for the force constants", "known_error": "In our test of r²SCAN near 300 K on 44 crystals that are bonded in three dimensions, it lay typically 13% above single crystals' measured values and 50% above polycrystals', and one in ten was off by a factor of 2."}, "notes": ["The conductivity is a mean over directions, for the perfect lattice as it is at 0 K, whether or not that survives to this temperature.", "The force constants were fitted to the forces in 118 randomly displaced supercells, with Born charges found by perturbation theory with r²SCAN.", "The strongest bonds set the cubic forces' share, which says little of a loosely held atom.", "The carriers' medians are weighted by the heat that each mode carries, and that of the free path needn't be the product of the other two. These medians follow whichever modes still carry the heat, so more scattering can raise them.", "Branches are counted from the lowest at each wavevector.", "The phonons' mesh has 686 wavevectors, and a listed mode's share of the heat is that of all its equivalent wavevectors together. The modes nearest Γ also stand for the longer waves that the mesh misses, so their shares, and those of the lowest frequencies, depend on the mesh.", "Tunnelling between branches is in the conductivity, and is left out of the shares of the heat and of the medians.", "The crystal is taken as perfectly ordered, and any mixing of its elements on one kind of site, as in a solid solution, would usually lower the conductivity, and greatly if their masses differ widely.", "An element's sites are numbered in the order in which the structure lists them.", "Wavevectors q are in the reciprocal axes of the conventional cell.", "The values leave out spin–orbit coupling.", "The remaining notes are on the crystal's structure and ground state.", "The gap in r²SCAN is typically 20 to 30% too narrow, by our tests."], "structure": {"cell": {"a": 6.418, "c": 5.952}, "sites": [["Al", "4a", 0, 0, 0], ["Sb", "4a", 0, 0, 0.4858], ["O", "8b", 0, 0.1903, 0.75], ["O", "8b", 0, 0.1986, 0.2375]], "relaxed_in": "r²SCAN", "starting_structure": "a calculated one from the Open Quantum Materials Database"}, "values": {"conductivity_W_per_m_K": 29, "conductivity_by_axis_W_per_m_K": {"a": 28, "b": 28, "c": 31}, "isotopically_pure_conductivity_W_per_m_K": 29, "conductivity_in_100_nm_grains_W_per_m_K": 15, "conductivity_by_axis_within_one_100_nm_grain_W_per_m_K": {"a": 14, "b": 14, "c": 16}, "frequency_below_which_heat_is_carried_in_100_nm_grains_cm-1": {"50%": 139, "90%": 318}, "percent_of_heat_by_the_lowest_three_branches_in_100_nm_grains": 67, "lattice_thermal_diffusivity_mm2_per_s": 11, "isochoric_heat_capacity_MJ_per_m3_K": 2.75, "heat_carriers": {"median_free_path_nm": 84, "median_speed_km_per_s": 4.2, "median_lifetime_ps": 17, "percent_of_heat_capacity_that_carries_half_the_heat": 1.2}, "frequency_below_which_heat_is_carried_cm-1": {"50%": 97, "90%": 226}, "percent_of_heat_by_frequency_cm-1": {"0 to 50": 21, "50 to 100": 31, "100 to 150": 25, "150 to 200": 8, "200 to 250": 6, "250 to 300": 3, "300 to 350": 2, "over 350": 4}, "percent_of_heat_by_branch": {"1": 39, "2": 22, "3": 21, "4": 2, "5": 3, "6": 3, "7 to 36": 11}, "modes_that_carry_the_most_heat": [{"branch": 1, "at": "q = (1/7, 0, 0)", "equivalent_wavevectors": 4, "frequency_cm-1": 25, "speed_km_per_s": 3.3, "lifetime_ps": 660, "percent_of_heat": 8.8}, {"branch": 3, "at": "q = (1/7, 0, 1/7)", "equivalent_wavevectors": 8, "frequency_cm-1": 94, "speed_km_per_s": 8.2, "lifetime_ps": 28, "percent_of_heat": 4.1}, {"branch": 1, "at": "q = (1/7, 0, 1/7)", "equivalent_wavevectors": 8, "frequency_cm-1": 46, "speed_km_per_s": 4.3, "lifetime_ps": 90, "percent_of_heat": 3.7}, {"branch": 2, "at": "q = (1/7, 0, 0)", "equivalent_wavevectors": 4, "frequency_cm-1": 36, "speed_km_per_s": 4.8, "lifetime_ps": 130, "percent_of_heat": 3.6}, {"branch": 3, "at": "q = (0, 0, 1/7)", "equivalent_wavevectors": 2, "frequency_cm-1": 73, "speed_km_per_s": 8.9, "lifetime_ps": 62, "percent_of_heat": 3.3}, {"branch": 3, "at": "q = (1/7, 1/7, 1/7)", "equivalent_wavevectors": 8, "frequency_cm-1": 106, "speed_km_per_s": 7.7, "lifetime_ps": 20, "percent_of_heat": 2.2}, {"branch": 3, "at": "q = (1/7, 0, 0)", "equivalent_wavevectors": 4, "frequency_cm-1": 65, "speed_km_per_s": 8.6, "lifetime_ps": 21, "percent_of_heat": 1.8}, {"branch": 1, "at": "q = (0, 0, 1/7)", "equivalent_wavevectors": 2, "frequency_cm-1": 39, "speed_km_per_s": 4.8, "lifetime_ps": 110, "percent_of_heat": 1.7}], "heat_capacity_weighted_anharmonic_linewidth_percent_of_frequency": 0.74, "cubic_forces_at_classical_thermal_displacements_percent_of_harmonic": 11, "four_phonon_percent_of_heat_carrying_phonons_scattering": 2, "tunnelling_percent_of_conductivity": 2}, "ground_state": {"method": "r²SCAN", "program": "dft", "energy_above_hull_meV_per_atom": 0, "magnetic_order": "none"}, "notes_on_the_results": {"notes": ["The conductivity would be 2% higher without four-phonon scattering, and 1% higher in the relaxation-time approximation.", "Our own correction for the longest sound waves, which phono3py's mesh samples poorly, gives 15% of the conductivity.", "The grains' walls are taken to scatter every phonon. The conductivity in grains includes 0.50 W/(m K) of tunnelling, which was calculated again with the walls' scattering added to the modes' widths. The values by axis within one grain include tunnelling.", "By the fitted force constants, the lowest optical mode at Γ is 158 cm⁻¹, moving the atoms mostly perpendicular to c, with 100% of its kinetic energy on O (51% on O2 and 49% on O1); and the lowest mode of the waves that double the cell, at the zone-boundary point q = (0, 0, 1), is 115 cm⁻¹, moving the atoms mostly perpendicular to c, with 82% of its kinetic energy on Sb and 12% on O. A mode can be low because its atoms are heavy, so these shares needn't show which atom is held most loosely.", "A separate calculation of its harmonic spectrum, by frozen waves, found no imaginary mode at its own wavevectors."]}, "run_times": {"this_property": ["Drawing of randomly displaced supercells: 2 s on 4 vCPUs (AMD EPYC).", "r²SCAN single point, 48 runs: from 7 s (60 atoms, 2×2×2 k-mesh) to 13 s (60 atoms, 12 k-points) on 16 vCPUs (AMD EPYC), summing to 7.0 min.", "r²SCAN single point, 74 runs: from 9 s (36 atoms, 2×2×2 k-mesh) to 21 s (60 atoms, 6 k-points) on 4 vCPUs (AMD EPYC), summing to 19 min.", "r²SCAN DFPT permittivity and Born charges with their ground state (12 atoms, 5×5×5 k-mesh, further k-points of its own for the field's response): 20 s on 16 vCPUs (AMD EPYC).", "phono3py and FourPhonon, phonon Boltzmann transport with three-phonon scattering and randomly sampled four-phonon processes, after a fit of force constants to given forces (12 atoms, 686 three-phonon q-points): 3.2 min on 16 vCPUs (AMD EPYC).", "Together these used 4.1 vCPU-hours."]}}